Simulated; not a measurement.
{"formula": "BiCu2F8", "space_group": "I222", "property": "orbital make-up of the electronic states", "method": {"name": "r²SCAN+U (U = 3 eV on Cu), with Löwdin's projections of the states", "program": "our DFT code", "known_error": "In our tests on eleven compounds of Cr to Ni, VASP's U, which acts on other orbitals than our DFT code's, gave the d states 1 to 9 points more of the valence edge, in one made the lowest empty state another band's, and moved the d states' centre up by up to 0.4 eV and the anion's p down by up to 0.6 in the five where those were compared, while another choice of orbitals often changes a share by 10 to 60% of itself."}, "notes": ["Our DFT code projects the states on free atoms' orbitals, made orthogonal by Löwdin's method, and our own script averages over energy, so counts and shares are approximate.", "A shell's centre is the mean energy of the middle 80% of its filled states, over all its element's atoms, and its marks are the means around their 10% and 90% points. Its count includes its share of the bonds, so a formally empty shell has one too.", "What a shell has below the lowest energy that is counted, as in the 2s bands of N, O and F, is left out, so its count can be short.", "Energies are from the Fermi level, and states are counted down to −12 eV, or −17 for Bi 6s. A shell may have gaps between its marks, so its centre is a mean and needn't be a level. Weight in a distant band can pull a mark far out, and the centre too.", "The U lowers the filled states of the shell that it acts on and raises the empty ones, so these figures depend on its size.", "Densities of states are of both spins, and are converged to about 5%, except beside narrow peaks and in dips. Those at the Fermi level are averaged over about 0.1 eV, so beside a steep edge they take in its tail.", "The rest of the states lies in shells that aren't named, such as most elements' outer s, or in no orbital, as between the atoms. Most metals' empty p shells aren't projected on, so their neighbours' counts and shares take in part of that weight.", "These states are calculated without spin–orbit coupling, which would split Bi 6p.", "The remaining notes are on the crystal's structure and ground state.", "r²SCAN+U can choose the wrong magnetic order, or give one to a crystal that really has none."], "caution": "The crystal's structure or ground state is in some doubt; see the notes after the results.", "structure": {"cell": {"a": 5.115, "b": 5.454, "c": 10.326}, "sites": [["Bi", "2a", 0, 0, 0], ["Cu", "4j", 0, 0.5, 0.2235], ["F", "8k", 0.1875, 0.317, 0.9014], ["F", "8k", 0.2198, 0.3525, 0.6506]], "relaxed_in": "r²SCAN+U (U = 3 eV on Cu)", "starting_structure": "a calculated one from the Alexandria database"}, "values": {"filled_shells": {"Bi 6s": {"electrons_per_atom": 1.5, "centre_eV": -7.87, "lower_mark_eV": -9.6, "upper_mark_eV": -0.2}, "Bi 6p": {"electrons_per_atom": 0.9, "centre_eV": -4.85, "lower_mark_eV": -6.0, "upper_mark_eV": -2.6}, "Cu 3d": {"electrons_per_atom": 9.1, "centre_eV": -3.08, "lower_mark_eV": -5.4, "upper_mark_eV": -1.3}, "F 2p": {"electrons_per_atom": 5.6, "centre_eV": -3.12, "lower_mark_eV": -5.3, "upper_mark_eV": -1.5}}, "states_at_the_fermi_level_per_eV_per_atom": 0.11, "mean_states_per_eV_per_atom_in_ranges_from_the_fermi_level": {"−1.5 to 0 eV": 0.43, "−0.3 to 0 eV": 0.27, "0 to 0.3 eV": 0.054, "0 to 1.5 eV": 0.061}, "shares_at_the_fermi_level_percent": {"F 2p": 62, "Bi 6s": 28, "Cu 3d": 7, "the rest": 3}, "states_at_the_fermi_level_per_eV_per_atom_of_its_element": {"Bi 6s": 0.35, "Bi 6p": 0.001, "Cu 3d": 0.044, "F 2p": 0.096}}, "ground_state": {"method": "r²SCAN+U", "program": "our DFT code", "energy_above_hull_meV_per_atom": 61, "magnetic_order": "ferromagnetic", "kind_of_order_is_decided_in_this_method": false}, "notes_on_the_results": {"notes": ["Within 1.5 eV of the Fermi level the density of states, per eV and atom and averaged over about 0.1 eV, is highest (1.43) at the lower end of that range. Within 1.5 eV of the Fermi level it is lowest (0.000) at the upper end of that range.", "The remaining notes are on the crystal's structure and ground state.", "The crystal's relaxation began in space group I422 with 11 atoms in the primitive cell, and didn't keep that symmetry.", "The magnetic order is undecided, since the lowest states are too close to rank with confidence.", "The electrons with a U may settle in several states, and this is the lowest that a search found in this cell.", "The crystal comes out as a metal with its U, which suits insulators: a U favours moments, and an order of charges or orbitals that would open a gap can be missed."]}, "run_times": {"this_property": ["Our DFT code, r²SCAN+U single point with density of states (22 atoms, 8×8×8 k-mesh, 14×14×14 k-mesh for the density of states, spin-polarised): 13 min on 16 vCPUs (AMD EPYC)."]}}